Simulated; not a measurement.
{"formula": "Sr3SnS4", "space_group": "Pmm2", "property": "Pockels effect", "method": {"name": "r²SCAN perturbation theory for χ⁽²⁾, the Raman tensors and the Born charges, and r²SCAN+rVV10 finite displacements for the vibrations at Γ, in a clamped cell at 0 K and at low optical frequency", "program": "The DFT code, with our own scripts for combining those by Veithen, Gonze and Ghosez's formula", "known_error": "In our tests on three crystals whose gaps in r²SCAN are under 1.5 eV, CdSe's r was 0.9 times the measured one, GaAs's 1.4 times, and CuCl's had the wrong sign."}, "notes": ["r is in Voigt's notation, with x, y and z along a, b and c. Symmetry gives the entries that aren't listed, and all change sign in the inverted crystal.", "Each largest value is over all polarisations of the light and directions of the field. The field's sense, which isn't given, is the one that makes r positive, and its parts' signs follow that.", "A field E changes the refractive index n by −n³rE/2.", "A direction in square brackets is a lattice vector's.", "Where a cation has a lone pair, as Pb, Bi and Sn can, r²SCAN can greatly overstate the polar distortion, as it did in PbTiO₃ and Sn₂P₂S₆.", "The values leave out spin–orbit coupling."], "caution": "The crystal's structure or ground state is in some doubt; see the notes after the results.", "values": {"largest_r_pm_per_V": 75.5, "largest_n3r_pm_per_V": 1469, "largest_n3r_over_the_permittivity_along_the_field_pm_per_V": 48.6, "of_the_largest_r": {"light_polarised": "along [101]", "field": "at θ = 77° from z and φ = 0° from x", "electrons_part_pm_per_V": 20.4, "ions_part_pm_per_V": 55.1, "clamped_permittivity_along_the_field": 36.4, "vibrations_that_give_most": [{"frequency_cm-1": 89, "part_pm_per_V": 52.2, "kinetic_energy": "70% on S and 29% on Sn"}]}, "of_the_largest_n3r_over_the_permittivity": {"light_polarised": "at θ = 49° from z and φ = 0° from x", "field": "at θ = 34° from z and φ = 0° from x", "refractive_index": 2.694, "r_pm_per_V": 54.9, "electrons_part_pm_per_V": 19.6, "ions_part_pm_per_V": 35.3, "clamped_permittivity_along_the_field": 22.1, "vibrations_that_give_most": [{"frequency_cm-1": 89, "part_pm_per_V": 29.5, "kinetic_energy": "70% on S and 29% on Sn"}, {"frequency_cm-1": 159, "part_pm_per_V": 4.83, "kinetic_energy": "71% on S and 27% on Sn"}]}, "r_pm_per_V": {"r51": 73.6, "r13": 19.4, "r33": 14.7, "r42": 0.88, "r23": 0.38}, "electrons_parts_pm_per_V": {"r51": 18.5, "r13": 17.1, "r33": 3.72, "r42": 0.37, "r23": 0.46}, "ions_parts_pm_per_V": {"r51": 55.0, "r13": 2.31, "r33": 11.0, "r42": 0.51, "r23": -0.08}, "refractive_indices_for_light_polarised": {"along a": 2.743, "along b": 2.353, "along c": 2.634}}, "structure": {"cell": {"a": 4.207, "b": 11.939, "c": 4.259}, "sites": [["Sr", "1a", 0, 0, 0], ["Sr", "2h", 0.5, 0.2536, 0.4984], ["Sn", "1b", 0, 0.5, 0.0011], ["S", "1c", 0.5, 0, 0.4997], ["S", "1d", 0.5, 0.5, 0.4058], ["S", "2g", 0, 0.252, 0.0009]], "relaxed_in": "r²SCAN+rVV10", "starting_structure": "a calculated one from the Open Quantum Materials Database"}, "ground_state": {"method": "r²SCAN+rVV10", "program": "dft", "energy_above_hull_meV_per_atom": 28, "magnetic_order": "none"}, "notes_on_the_results": {"notes": ["The electrons' response keeps r²SCAN's own gap, which is about 0.9 eV on its k-mesh, though a mesh can miss the band edges. The cell is clamped, as above its acoustic resonances, so the part that a piezoelectric strain adds is left out.", "The product n³r is largest for about the same light and field as r.", "The remaining notes are on the crystal's structure and ground state.", "At its size, the gap in r²SCAN+rVV10 is typically 20 to 40% too narrow, by our tests, and can be under half the real one."]}, "run_times": {"this_property": ["r²SCAN DFPT Raman tensors and χ⁽²⁾ with their ground state (8 atoms, 72 k-points, 624-point k-mesh for the density and further k-points of its own for the field's response): 14 min on 16 vCPUs (Intel Xeon).", "r²SCAN+rVV10 finite-difference Γ-point phonons with their ground state (8 atoms, 120 k-points): 53 s on 16 vCPUs (Intel Xeon).", "r²SCAN DFPT permittivity and Born charges with their ground state (8 atoms, 120 k-points, 200-point k-mesh for the density and further k-points of its own for the field's response): 62 s on 16 vCPUs (Intel Xeon).", "Together these used 4.2 vCPU-hours."]}}